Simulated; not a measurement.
{"series": "Ions by the loss of I from AlHₙI, in the gas", "what_changes": "the number of H ligands, n", "about": "These values are gathered from the members' own records, and the series may have further members that aren't given here. A pair of members is compared in the methods that have both. The methods disagree on it if two put it in opposite orders, each by more than any stated margin, and it's otherwise too close to tell if one is within that margin. Signs are counted likewise. A percentage is null where the mean size is within the margin. Agreement between methods doesn't show that they're right.", "quantities": [{"quantity": "the threshold at 0 K of dissociative attachment, with the electron on what is lost, in eV", "methods_and_checks": ["A threshold is the least energy that an electron has to bring for the parts at rest, with no barrier or resonance calculated, and a negative one means that the step gives out energy. Single points in PySCF, in a triple-zeta basis with diffuse functions (quadruple zeta for CCSD(T)), on ωB97X-D3(BJ) structures, with a shared spin–orbit shift and, unless the value is vertical, zero-point energy. A member may never have been made. Each ion has the lowest form that any start reached. Other isomers weren't searched for, and may lie lower. Thresholds of attachment aren't checked against measurements."], "members": [{"member": "e⁻ + AlI → Al + I⁻", "ωB97M-V": 0.77, "PBE0-D3(BJ)": 0.7, "r²SCAN-D4": 0.65, "B2GP-PLYP-D3(BJ)": 0.79, "CCSD(T)": 0.68}, {"member": "e⁻ + AlHI → AlH + I⁻", "ωB97M-V": -0.93, "PBE0-D3(BJ)": -0.58, "r²SCAN-D4": -0.45, "B2GP-PLYP-D3(BJ)": -0.66, "CCSD(T)": -0.83}, {"member": "e⁻ + AlH2I → AlH2 + I⁻", "ωB97M-V": 0.69, "PBE0-D3(BJ)": 0.59, "r²SCAN-D4": 0.55, "B2GP-PLYP-D3(BJ)": 0.69, "CCSD(T)": 0.65}], "agreement": {"margin": 0.05, "all methods": {"on_each_member's_sign": {"agree": 3, "disagree": 0}, "on_each_pair's_order": {"agree": 2, "disagree": 0, "too_close_to_tell": 1}}, "PBE0-D3(BJ) against ωB97M-V": {"on_each_member's_sign": {"agree": 3, "disagree": 0}, "on_each_pair's_order": {"agree": 3, "disagree": 0}, "mean_difference": 0.06, "mean_absolute_difference_as_percent_of_the_mean_size": 21.8, "mean_absolute_difference_in_changes_between_members_as_percent_of_their_mean_size": 26.5}, "r²SCAN-D4 against ωB97M-V": {"on_each_member's_sign": {"agree": 3, "disagree": 0}, "on_each_pair's_order": {"agree": 3, "disagree": 0}, "mean_difference": 0.0733, "mean_absolute_difference_as_percent_of_the_mean_size": 31.0, "mean_absolute_difference_in_changes_between_members_as_percent_of_their_mean_size": 36.5}, "B2GP-PLYP-D3(BJ) against ωB97M-V": {"on_each_member's_sign": {"agree": 3, "disagree": 0}, "on_each_pair's_order": {"agree": 3, "disagree": 0}, "mean_difference": 0.0967, "mean_absolute_difference_as_percent_of_the_mean_size": 12.1, "mean_absolute_difference_in_changes_between_members_as_percent_of_their_mean_size": 15.9}, "CCSD(T) against ωB97M-V": {"on_each_member's_sign": {"agree": 3, "disagree": 0}, "on_each_pair's_order": {"agree": 2, "disagree": 0, "too_close_to_tell": 1}, "mean_difference": -0.01, "mean_absolute_difference_as_percent_of_the_mean_size": 9.6, "mean_absolute_difference_in_changes_between_members_as_percent_of_their_mean_size": 11.2}}}, {"quantity": "the threshold at 0 K of dissociative ionisation, in eV", "methods_and_checks": ["A threshold is the least energy that an electron has to bring for the parts at rest, with no barrier or resonance calculated, and a negative one means that the step gives out energy. Single points in PySCF, in a triple-zeta basis with diffuse functions (quadruple zeta for CCSD(T)), on ωB97X-D3(BJ) structures, with a shared spin–orbit shift and, unless the value is vertical, zero-point energy. A member may never have been made. Each ion has the lowest form that any start reached. Other isomers weren't searched for, and may lie lower. The check that follows covers only the members that are marked as within it. On 16 measured thresholds of dissociative ionisation (of halomethanes, three hydrides and three carbonyls), ωB97M-V is off by a mean of 0.25 eV (2.1%), which passes the limit of 3% that was set beforehand, as do its trends."], "members": [{"member": "e⁻ + AlI → Al⁺ + I + 2 e⁻", "ωB97M-V": 9.35, "PBE0-D3(BJ)": 9.75, "r²SCAN-D4": 9.82, "B2GP-PLYP-D3(BJ)": 9.58, "CCSD(T)": 9.59}, {"member": "e⁻ + AlHI → AlH⁺ + I + 2 e⁻", "ωB97M-V": 10.19, "PBE0-D3(BJ)": 10.52, "r²SCAN-D4": 10.57, "B2GP-PLYP-D3(BJ)": 10.36, "CCSD(T)": 10.4}, {"member": "e⁻ + AlH2I → AlH2⁺ + I + 2 e⁻", "ωB97M-V": 10.58, "PBE0-D3(BJ)": 10.78, "r²SCAN-D4": 10.83, "B2GP-PLYP-D3(BJ)": 10.66, "CCSD(T)": 10.68}], "agreement": {"margin": 0.05, "all methods": {"on_each_member's_sign": {"agree": 3, "disagree": 0}, "on_each_pair's_order": {"agree": 3, "disagree": 0}}, "PBE0-D3(BJ) against ωB97M-V": {"on_each_member's_sign": {"agree": 3, "disagree": 0}, "on_each_pair's_order": {"agree": 3, "disagree": 0}, "mean_difference": 0.31, "mean_absolute_difference_as_percent_of_the_mean_size": 3.1, "mean_absolute_difference_in_changes_between_members_as_percent_of_their_mean_size": 16.3}, "r²SCAN-D4 against ωB97M-V": {"on_each_member's_sign": {"agree": 3, "disagree": 0}, "on_each_pair's_order": {"agree": 3, "disagree": 0}, "mean_difference": 0.367, "mean_absolute_difference_as_percent_of_the_mean_size": 3.7, "mean_absolute_difference_in_changes_between_members_as_percent_of_their_mean_size": 17.9}, "B2GP-PLYP-D3(BJ) against ωB97M-V": {"on_each_member's_sign": {"agree": 3, "disagree": 0}, "on_each_pair's_order": {"agree": 3, "disagree": 0}, "mean_difference": 0.16, "mean_absolute_difference_as_percent_of_the_mean_size": 1.6, "mean_absolute_difference_in_changes_between_members_as_percent_of_their_mean_size": 12.2}, "CCSD(T) against ωB97M-V": {"on_each_member's_sign": {"agree": 3, "disagree": 0}, "on_each_pair's_order": {"agree": 3, "disagree": 0}, "mean_difference": 0.183, "mean_absolute_difference_as_percent_of_the_mean_size": 1.8, "mean_absolute_difference_in_changes_between_members_as_percent_of_their_mean_size": 11.4}}}, {"quantity": "the threshold at 0 K of dissociative attachment, with the electron on what remains, in eV", "methods_and_checks": ["A threshold is the least energy that an electron has to bring for the parts at rest, with no barrier or resonance calculated, and a negative one means that the step gives out energy. Single points in PySCF, in a triple-zeta basis with diffuse functions (quadruple zeta for CCSD(T)), on ωB97X-D3(BJ) structures, with a shared spin–orbit shift and, unless the value is vertical, zero-point energy. A member may never have been made. Each ion has the lowest form that any start reached. Other isomers weren't searched for, and may lie lower. Thresholds of attachment aren't checked against measurements."], "members": [{"member": "e⁻ + AlI → Al⁻ + I", "ωB97M-V": 3.37, "PBE0-D3(BJ)": 3.16, "r²SCAN-D4": 3.07, "B2GP-PLYP-D3(BJ)": 3.4, "CCSD(T)": 3.19}, {"member": "e⁻ + AlHI → AlH⁻ + I", "ωB97M-V": 1.94, "PBE0-D3(BJ)": 2.06, "r²SCAN-D4": 2.13, "B2GP-PLYP-D3(BJ)": 2.14, "CCSD(T)": 1.91}, {"member": "e⁻ + AlH2I → AlH2⁻ + I", "ωB97M-V": 2.5, "PBE0-D3(BJ)": 2.56, "r²SCAN-D4": 2.62, "B2GP-PLYP-D3(BJ)": 2.68, "CCSD(T)": 2.47}], "agreement": {"margin": 0.05, "all methods": {"on_each_member's_sign": {"agree": 3, "disagree": 0}, "on_each_pair's_order": {"agree": 3, "disagree": 0}}, "PBE0-D3(BJ) against ωB97M-V": {"on_each_member's_sign": {"agree": 3, "disagree": 0}, "on_each_pair's_order": {"agree": 3, "disagree": 0}, "mean_difference": -0.01, "mean_absolute_difference_as_percent_of_the_mean_size": 5.0, "mean_absolute_difference_in_changes_between_members_as_percent_of_their_mean_size": 23.1}, "r²SCAN-D4 against ωB97M-V": {"on_each_member's_sign": {"agree": 3, "disagree": 0}, "on_each_pair's_order": {"agree": 3, "disagree": 0}, "mean_difference": 0.00333, "mean_absolute_difference_as_percent_of_the_mean_size": 7.8, "mean_absolute_difference_in_changes_between_members_as_percent_of_their_mean_size": 34.3}, "B2GP-PLYP-D3(BJ) against ωB97M-V": {"on_each_member's_sign": {"agree": 3, "disagree": 0}, "on_each_pair's_order": {"agree": 3, "disagree": 0}, "mean_difference": 0.137, "mean_absolute_difference_as_percent_of_the_mean_size": 5.2, "mean_absolute_difference_in_changes_between_members_as_percent_of_their_mean_size": 11.9}, "CCSD(T) against ωB97M-V": {"on_each_member's_sign": {"agree": 3, "disagree": 0}, "on_each_pair's_order": {"agree": 3, "disagree": 0}, "mean_difference": -0.08, "mean_absolute_difference_as_percent_of_the_mean_size": 3.1, "mean_absolute_difference_in_changes_between_members_as_percent_of_their_mean_size": 10.5}}}]}